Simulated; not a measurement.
{"formula": "Mg14CoCrO16", "space_group": "Pmmm", "property": "electric field gradients and quadrupole couplings", "method": {"name": "r²SCAN+U (U = 2.3 eV on Co and 1 eV on Cr)", "program": "dft", "known_error": "In our tests on 74 crystals, none a known magnet or with a U, 83 quadrupole couplings lay typically 10% from the measured ones, but small ones can be far off, and in four salts with nearly degenerate d orbitals Fe's Mössbauer splittings were mostly 1.6 to 3 times too large."}, "notes": ["The gradients are for atoms at rest. Vzz is the tensor's principal value of largest size. A coupling is the size of eQVzz/h, for the isotope's tabulated quadrupole moment Q (Stone, IAEA, INDC(NDS)-0833, 2021). A site's number counts its element's sites in the structure's order.", "The gradients are those of the magnetic state, whose order, uneven filling of the orbitals or slight distortion can give a site a gradient or an asymmetry that the structure's symmetry forbids. Where it makes a site's atoms differ, the largest is given. An NQR line leaves out the hyperfine field of that order, which would split it.", "The remaining notes are on the crystal's structure and ground state.", "r²SCAN+U can choose the wrong magnetic order, or give one to a crystal that really has none."], "caution": "Some of these results are doubtful; see the notes after them.", "structure": {"cell": {"a": 4.214, "b": 8.411, "c": 8.441}, "sites": [["Mg", "1a", 0, 0, 0], ["Mg", "1c", 0, 0, 0.5], ["Mg", "2o", 0.5, 0.2518, 0], ["Mg", "2p", 0.5, 0.2496, 0.5], ["Mg", "2s", 0.5, 0, 0.2488], ["Mg", "2t", 0.5, 0.5, 0.2447], ["Mg", "4u", 0, 0.2509, 0.2459], ["Co", "1e", 0, 0.5, 0], ["Cr", "1g", 0, 0.5, 0.5], ["O", "1b", 0.5, 0, 0], ["O", "1d", 0.5, 0, 0.5], ["O", "1f", 0.5, 0.5, 0], ["O", "1h", 0.5, 0.5, 0.5], ["O", "2m", 0, 0.2411, 0], ["O", "2n", 0, 0.2539, 0.5], ["O", "2q", 0, 0, 0.2533], ["O", "2r", 0, 0.5, 0.2638], ["O", "4v", 0.5, 0.2509, 0.2506]], "relaxed_in": "r²SCAN+U (U = 2.3 eV on Co and 1 eV on Cr)", "starting_structure": "a calculated one from the Materials Project"}, "values": {"sites": {"Mg1": {"Vzz_1e21_V_per_m2": -1.24, "asymmetry": 0.55, "isotope": "25Mg", "quadrupole_coupling_size_MHz": 5.96, "highest_NQR_line_MHz": 1.7}, "Mg2": {"Vzz_1e21_V_per_m2": 0.92, "asymmetry": 0.7, "isotope": "25Mg", "quadrupole_coupling_size_MHz": 4.41, "highest_NQR_line_MHz": 1.23}, "Mg3": {"Vzz_1e21_V_per_m2": 0.21, "asymmetry": 0.44, "isotope": "25Mg", "quadrupole_coupling_size_MHz": 1.03, "highest_NQR_line_MHz": 0.298}, "Mg4": {"Vzz_1e21_V_per_m2": -0.19, "asymmetry": 0.78, "isotope": "25Mg", "quadrupole_coupling_size_MHz": 0.919, "highest_NQR_line_MHz": 0.252}, "Mg5": {"Vzz_1e21_V_per_m2": 0.06, "asymmetry": 0.84, "isotope": "25Mg", "quadrupole_coupling_size_MHz": 0.275, "highest_NQR_line_MHz": 0.075}, "Mg6": {"Vzz_1e21_V_per_m2": -0.28, "asymmetry": 0.68, "isotope": "25Mg", "quadrupole_coupling_size_MHz": 1.36, "highest_NQR_line_MHz": 0.378}, "Mg7": {"Vzz_1e21_V_per_m2": 0.18, "asymmetry": 0.48, "isotope": "25Mg", "quadrupole_coupling_size_MHz": 0.876, "highest_NQR_line_MHz": 0.252}, "Co": {"Vzz_1e21_V_per_m2": -4.37, "asymmetry": 0.7, "Vzz_axis": "along c (towards a neighbouring O)", "isotope": "59Co", "quadrupole_coupling_size_MHz": 44.3, "highest_NQR_line_MHz": 9.0}, "Cr": {"Vzz_1e21_V_per_m2": 2.76, "asymmetry": 0.04, "isotope": "53Cr", "quadrupole_coupling_size_MHz": 9.99, "highest_NQR_line_MHz": 5.0}, "O1": {"Vzz_1e21_V_per_m2": 0.46, "asymmetry": 0.4, "isotope": "17O", "quadrupole_coupling_size_MHz": 0.283, "highest_NQR_line_MHz": 0.083}, "O2": {"Vzz_1e21_V_per_m2": -0.32, "asymmetry": 0.17, "isotope": "17O", "quadrupole_coupling_size_MHz": 0.196, "highest_NQR_line_MHz": 0.058}, "O3": {"Vzz_1e21_V_per_m2": 2.62, "asymmetry": 0.52, "isotope": "17O", "quadrupole_coupling_size_MHz": 1.62, "highest_NQR_line_MHz": 0.465}, "O4": {"Vzz_1e21_V_per_m2": 4.95, "asymmetry": 0.07, "isotope": "17O", "quadrupole_coupling_size_MHz": 3.07, "highest_NQR_line_MHz": 0.919}, "O5": {"Vzz_1e21_V_per_m2": 0.9, "asymmetry": 0.01, "isotope": "17O", "quadrupole_coupling_size_MHz": 0.557, "highest_NQR_line_MHz": 0.167}, "O6": {"Vzz_1e21_V_per_m2": 2.67, "asymmetry": 0.15, "isotope": "17O", "quadrupole_coupling_size_MHz": 1.65, "highest_NQR_line_MHz": 0.493}, "O7": {"Vzz_1e21_V_per_m2": -0.07, "asymmetry": 0.12, "isotope": "17O", "quadrupole_coupling_size_MHz": 0.045, "highest_NQR_line_MHz": 0.013}, "O8": {"Vzz_1e21_V_per_m2": 3.51, "asymmetry": 0.03, "isotope": "17O", "quadrupole_coupling_size_MHz": 2.17, "highest_NQR_line_MHz": 0.652}, "O9": {"Vzz_1e21_V_per_m2": -0.15, "asymmetry": 0.77, "isotope": "17O", "quadrupole_coupling_size_MHz": 0.09, "highest_NQR_line_MHz": 0.025}}}, "ground_state": {"method": "r²SCAN+U", "program": "dft", "energy_above_hull_meV_per_atom": 53, "magnetic_order": "ferromagnetic", "kind_of_order_is_decided_in_this_method": false}, "notes_on_the_results": {"notes": ["At Co, a coarser mesh of k-points changes the gradient by 19%.", "By Löwdin's projections, Co's d orbitals hold 7.73 electrons, and dxy + dx²−y² − (dxz + dyz)/2 − dz² is −0.28, with z along the axis of Vzz. These counts move charge from anions to cations, so they compare only between sites with like neighbours, and to about 0.03 electron. A positive imbalance makes Vzz more positive, but uneven p orbitals, which aren't counted, often outweigh it.", "At Mg1, Mg2, Mg3, Mg4, Mg5, Mg6, Mg7, Cr, O1, O2, O3, O4, O5, O6, O7, O8 and O9, a coarser mesh of k-points may change the gradient by up to a quarter, or by 0.04 × 10²¹ V/m² where it is small.", "Where the asymmetry is near 1, Vzz's sign and axis say little.", "The remaining notes are on the crystal's structure and ground state.", "The lowest calculated mixture of competing phases rests on the fitted energy of Co, with which that metal's compounds are usually off by 0.1 eV for each of its atoms, and seldom by over 0.3. Alloys and other metal-rich compounds of Co are left out in r²SCAN+U, and one of them might lower the mixture.", "The magnetic order is undecided, since the lowest states are too close to rank with confidence.", "The electrons with a U may settle in several states, and this is the lowest that a search found in this cell.", "The crystal comes out as a metal with its U, which suits insulators: a U favours moments, and an order of charges or orbitals that would open a gap can be missed."]}, "run_times": {"this_property": ["r²SCAN+U single point with electric field gradients, 2 runs (32 atoms, spin-polarised): 60 s (192 k-points) and 84 s (350 k-points) on 16 vCPUs (AMD EPYC).", "r²SCAN+U single point (32 atoms, 720 k-points, spin-polarised): 3.0 min on 16 vCPUs (AMD EPYC).", "Together these used 86 vCPU-minutes."]}}